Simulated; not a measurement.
{"formula": "U2Ti3Si4", "space_group": "P2_1/c", "property": "magnetic ground state among collinear orders", "method": {"name": "r²SCAN", "program": "dft", "known_error": "On compounds of Ce, Yb and the actinides in our tests, it told rightly whether a magnet has a net moment or is an antiferromagnet in 29 of 41, and gave moments to 30 of 43 that have no magnetic order."}, "notes": ["The moments are spins alone, and a site's is that within a sphere whose radius is about 0.4 of its atom's shortest bond.", "A label such as Ti1 counts that element's sites, in the structure's order.", "The values with spin–orbit coupling rest on a further run, with no atom moved and the spins started along c. All the others leave it out.", "The polarisation is averaged over about 0.1 eV.", "A partly filled 5f shell has several states in r²SCAN, and a calculation can end in one that is up to 0.1 eV per atom above the lowest, with another gap and another ranking of the magnetic orders. In our tests, r²SCAN's volumes for metals with moments on uranium ran from 4% too small to 7% too large.", "The moments on uranium are the spins alone, without the orbital moment, which opposes the spin and is usually as large or larger. The real moments on uranium, and their order, may be quite different, and in many such metals they vanish.", "DFT can miss strong correlation in the 5f bands of uranium, so the real states at the Fermi level may be quite different.", "r²SCAN can give a metal moments that are too large, or that the real one lacks, and can choose the wrong order."], "caution": "Some of these results are doubtful; see the notes after them.", "values": {"magnetic_order": "ferrimagnetic", "kind_of_order_is_decided_in_this_method": false, "net_moment_μB_per_formula_unit": 0.48, "magnetisation_T": 0.035, "site_moments_μB": {"U": [2.01, -1.93], "Ti1": 0.21, "Ti2": [0.42, -0.38]}, "spin_polarisation_at_fermi_level_percent": 1, "with_spin_orbit": {"sizes_of_spin_moments_μB": {"U": 1.76, "Ti": {"from": 0.17, "to": 0.4}}, "net_spin_moment_μB_per_formula_unit": 0.41}, "without_it_on_the_same_k_points": {"sizes_of_spin_moments_μB": {"U": 1.97, "Ti": {"from": 0.24, "to": 0.42}}, "net_spin_moment_μB_per_formula_unit": 0.56}, "list_of_orders": [{"order": "parallel spins", "energy_meV_per_magnetic_atom": 0}, {"order": "the ground state's order (spins opposed in all of the U–U pairs at 3.33 Å, all at 3.65 Å and all at 5.32 Å)", "energy_meV_per_magnetic_atom": 9.9}, {"order": "spins opposed in none of the U–U pairs at 3.33 Å, none at 3.65 Å and all at 5.32 Å", "energy_meV_per_magnetic_atom": 13.7}, {"order": "spins opposed in all of the U–U pairs at 3.33 Å, none at 3.65 Å and none at 5.32 Å", "energy_meV_per_magnetic_atom": 14.2}]}, "structure": {"cell": {"a": 6.994, "b": 6.964, "c": 6.937, "beta": 109.69}, "sites": [["U", "4e", 0.323, 0.1567, 0.4406], ["Ti", "2a", 0, 0, 0], ["Ti", "4e", 0.2469, 0.6737, 0.249], ["Si", "4e", 0.0089, 0.1305, 0.634], ["Si", "4e", 0.4139, 0.5412, 0.6238]], "relaxed_in": "r²SCAN", "starting_structure": "a calculated one from the Materials Project"}, "ground_state": {"method": "r²SCAN", "program": "dft", "energy_above_hull_meV_per_atom": 0}, "notes_on_the_results": {"notes": ["By their coarse meshes of k-points, the list's energies can be several meV off.", "The magnetic order is undecided, since the lowest states are too close to rank with confidence. One of them has a net moment of 5.6 μB per formula unit, and the values are for another. Spins are opposed in all of the U–U pairs at 3.19 Å and in all at 3.70 Å.", "This is the lowest state found from 15 collinear starts. The list's distances and energies, per U, are from rougher runs with fewer k-points, on the structure relaxed from parallel spins. With the two compared states relaxed and with the full k-points, this state lies 2.8 meV per U below parallel spins. The list leaves out further states, from +15.4 up.", "This order ends lower than in the list, after a relaxation that shifts atoms by up to 0.06 Å."]}}